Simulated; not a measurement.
{"formula": "EuHBr", "space_group": "P4/nmm", "property": "relaxed structure and formation energy", "method": {"name": "r²SCAN", "program": "dft", "known_error": "On oxides and halides in our tests, it missed measured formation enthalpies by 0.07 eV per atom and volumes by 1% on average. Its competing phases and elements may have used any of our builds. Put on one zero, their energies agreed within 0.13 meV per atom in nine of ten, but about one magnetic run in fifty ended in another state."}, "notes": ["A learned potential took the relaxation's first steps, and DFT finished it. No distortion of lower symmetry was looked for, except any that an order of spins or orbitals brings, so the crystal may be unstable against one.", "The hull is built from a list of measured and predicted phases of these elements, in the same method. Most of those were relaxed by a learned potential and then loosely by DFT, which in a few left the potential's cell as it was.", "The formation energy leaves out zero-point energy, which matters with so much hydrogen.", "Our list of phases has no other structure of this formula, so none was compared.", "r²SCAN can make the volume of a compound of divalent Eu 5% too small.", "r²SCAN can choose the wrong magnetic order, or give one to a crystal that really has none."], "structure": {"origin_choice": 2, "cell": {"a": 4.138, "c": 7.271}, "sites": [["Eu", "2c", 0.25, 0.25, 0.1841], ["H", "2a", 0.75, 0.25, 0], ["Br", "2c", 0.25, 0.25, 0.6541]], "relaxed_in": "r²SCAN", "before_relaxation": {"source": "a calculated one from the Open Quantum Materials Database", "space_group": "P4/nmm", "origin_choice": 2, "cell": {"a": 4.1, "c": 7.028}, "sites": [["Eu", "2c", 0.25, 0.25, 0.185], ["H", "2a", 0.75, 0.25, 0], ["Br", "2c", 0.25, 0.25, 0.657]]}}, "values": {"formation_energy_eV_per_atom": -1.562, "energy_above_hull_meV_per_atom": 0, "cohesive_energy_eV_per_atom": 3.51, "band_gap_eV": 0.68, "gap_is_direct": false, "least_direct_gap_eV": 0.71, "density_g_per_cm3": 6.21, "volume_Å3_per_atom": 20.76, "magnetic_order": "ferromagnetic", "kind_of_order_is_decided_in_this_method": true, "net_moment_μB_per_formula_unit": 7.0, "dimensions_of_bonding": 3, "is_polar": false, "nearest_neighbours_Å": {"Eu–H": 2.46, "Eu–Br": 3.15}, "neighbours": {"Eu": "4 H at 2.46 Å and 5 Br (4 at 3.15 and 1 at 3.42 Å) [1 more Br at 3.85 Å]", "H": "4 Eu at 2.46 Å", "Br": "5 Eu (4 at 3.15 and 1 at 3.42 Å)"}, "shortest_distances_of_other_pairs_Å": {"Eu–Eu": 3.97}, "lowest_mixture_of_other_formulas": [{"formula": "Eu2H3Br", "space_group": "P-3m1", "share_of_atoms": 0.667, "formation_energy_eV_per_atom": -1.125, "structure_is_from": "the Materials Project"}, {"formula": "EuBr2", "space_group": "P4/n", "share_of_atoms": 0.333, "formation_energy_eV_per_atom": -2.324, "structure_is_from": "the Materials Project"}], "energy_above_that_mixture_meV_per_atom": -37}, "notes_on_the_results": {"notes": ["Through its 4 H and 5 Br, Eu shares faces with 4 Eu, edges with 8 Eu, and corners with 4 Eu.", "The formation energy is relative to distorted bcc Eu (antiferromagnetic in r²SCAN), H₂ molecules and solid Br₂.", "The relaxed crystal is itself among the listed phases, one built by analogy with a form of SrHBr.", "The band gap is indirect, from a point near k = (0.32, 0, 0) to Z. Both edges of the gap belong to the majority spin. The least direct gap within one spin lies at Z. r²SCAN puts europium's filled 4f states too high, so the real gap may be much wider than r²SCAN's. Here k is in the reciprocal axes of the conventional cell."]}, "run_times": {"relaxation_and_ground_state": ["r²SCAN single point, 14 runs (spin-polarised): from 6 s (6 atoms, 144 k-points, light settings) to 21 s (12 atoms, 256 k-points) on 4 vCPUs (AMD EPYC), summing to 2.5 min.", "r²SCAN single point, 2 runs (24 atoms, spin-polarised): 10 s (48 k-points, light settings) and 30 s (128 k-points) on 16 vCPUs (AMD EPYC).", "r²SCAN relaxation (6 atoms, 150 k-points, spin-polarised, 7 steps): 16 s on 4 vCPUs (AMD EPYC).", "r²SCAN single point with band energies (6 atoms, 512 k-points, bands at 109 k-points, spin-polarised): 7 s on 16 vCPUs (AMD EPYC).", "r²SCAN single point with band energies, 2 runs (6 atoms, 512 k-points, spin-polarised): 13 s (bands at 17 k-points) and 13 s (bands at 6 k-points) on 4 vCPUs (AMD EPYC).", "Together these used 26 vCPU-minutes."]}}